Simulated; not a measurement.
{"formula": "Tl2CdRuO6", "space_group": "R3", "property": "magnetic ground state among collinear orders", "method": {"name": "r²SCAN", "program": "dft", "known_error": "On oxides and halides that come out as metals without a U in our tests, it told rightly whether a magnet has a net moment or is an antiferromagnet in 25 of 44, and gave moments to 32 of 38 that have no magnetic order. Its competing phases and elements may have used any of our builds. Put on one zero, their energies agreed within 0.13 meV per atom in nine of ten, but about one magnetic run in fifty ended in another state."}, "notes": ["The moments are spins alone, and a site's is that within a sphere whose radius is about 0.4 of its atom's shortest bond. That holds only a third to three quarters of a 4d or 5d ion's spin.", "A label such as O1 counts that element's sites, in the structure's order.", "The values with spin–orbit coupling rest on a further run, with no atom moved and the spins started along c. All the others leave it out.", "Without a U, r²SCAN can turn an insulating oxide or halide with moments into a metal.", "The magnetic orders were compared without spin–orbit coupling, which is strong on Ru, and can change which is lowest.", "r²SCAN can give a metal moments that are too large, or that the real one lacks, and can choose the wrong order."], "caution": "Some of these results are doubtful; see the notes after them.", "structure": {"cell": {"a": 5.651, "c": 14.224}, "sites": [["Tl", "3a", 0, 0, 0], ["Tl", "3a", 0, 0, 0.4895], ["Cd", "3a", 0, 0, 0.2291], ["Ru", "3a", 0, 0, 0.7165], ["O", "9b", 0.0162, 0.3988, 0.4538], ["O", "9b", 0.0679, 0.6832, 0.2959]], "relaxed_in": "r²SCAN", "starting_structure": "a calculated one from the Alexandria database"}, "values": {"magnetic_order": "ferromagnetic", "kind_of_order_is_decided_in_this_method": true, "net_moment_μB_per_formula_unit": 2.1, "magnetisation_T": 0.19, "site_moments_μB": {"Ru": 1.24, "O1": 0.09, "O2": 0.05}, "spin_polarisation_at_fermi_level_percent": -70, "with_spin_orbit": {"sizes_of_spin_moments_μB": {"Ru": 1.23}, "net_spin_moment_μB_per_formula_unit": 2.08}, "without_it_on_the_same_k_points": {"sizes_of_spin_moments_μB": {"Ru": 1.23}, "net_spin_moment_μB_per_formula_unit": 2.09}, "list_of_orders": [{"order": "parallel spins", "energy_meV_per_magnetic_atom": 0}, {"order": "spins opposed in none of the Ru–Ru pairs at 5.65 Å and half at 5.76 Å", "energy_meV_per_magnetic_atom": 8.3}, {"order": "spins opposed in none of the Ru–Ru pairs at 5.65 Å and all at 5.76 Å", "energy_meV_per_magnetic_atom": 30}, {"order": "spins opposed in 2/3 of the Ru–Ru pairs at 5.65 Å and 1/3 at 5.76 Å", "energy_meV_per_magnetic_atom": 98}]}, "ground_state": {"method": "r²SCAN", "program": "dft", "energy_above_hull_meV_per_atom": 46}, "notes_on_the_results": {"notes": ["By their coarse meshes of k-points, the list's energies can be several meV off.", "The polarisation is averaged over about 0.1 eV, and is negative since it favours the minority spin.", "This is the lowest state found from six collinear starts. The list's distances and energies, per Ru, are from rougher runs with fewer k-points, on the structure relaxed from parallel spins. With the two compared states relaxed and with the full k-points, the best other state of short period (spins opposed in none of the pairs at 5.65 Å and all at 5.76 Å) lies 25 meV per Ru higher. An order that turns over less often, as with two layers up and two down, or unevenly, as with one spin in four, lies closer to parallel spins, at +11.5 meV per Ru with the full k-points, but isn't counted as the best other state. The list leaves out further states, from +117 up."]}}